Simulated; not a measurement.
{"formula": "Ca2Hf7O16", "space_group": "R-3", "property": "relaxed structure and formation energy", "method": {"name": "r²SCAN", "program": "dft", "known_error": "On oxides and halides in our tests, it missed measured formation enthalpies by 0.07 eV per atom and volumes by 1% on average. Its competing phases and elements may have used one too. Put on one zero, their energies agreed within 0.13 meV per atom in nine of ten, but about one magnetic run in fifty ended in another state."}, "notes": ["A learned potential took the relaxation's first steps, and DFT finished it. No distortion of lower symmetry was looked for, except any that an order of spins or orbitals brings, so the crystal may be unstable against one.", "The values with spin–orbit coupling rest on a further run, with no atom moved. All the others leave it out.", "The hull is built from a list of measured and predicted phases of these elements, in the same method. Most of those were relaxed by a learned potential and then loosely by DFT, which in a few left the potential's cell as it was.", "In our tests the cohesive energies of 22 transition metals missed by 0.4 eV per atom on average, and a compound carries its elements' errors in proportion.", "A label such as Hf1 counts that element's sites, in the structure's order.", "The formation energy is relative to fcc Ca, hcp Hf and O₂ molecules.", "Our list of phases has no other structure of this formula, so none was compared.", "The gap in r²SCAN is typically 20 to 30% too narrow, by our tests."], "values": {"formation_energy_eV_per_atom": -3.739, "energy_above_hull_meV_per_atom": 3, "cohesive_energy_eV_per_atom": 7.51, "band_gap_eV": 4.91, "gap_is_direct": false, "least_direct_gap_eV": 5.0, "density_g_per_cm3": 8.64, "volume_Å3_per_atom": 12.18, "magnetic_order": "none", "formation_energy_with_spin_orbit_eV_per_atom": -3.735, "band_gap_with_spin_orbit_eV": 4.9, "least_direct_gap_with_spin_orbit_eV": 4.99, "dimensions_of_bonding": 3, "is_polar": false, "nearest_neighbours_Å": {"Hf–O": 2.02, "Ca–O": 2.45}, "neighbours": {"Ca": "8 O at 2.45 to 2.55 Å", "Hf1": "6 O at 2.09 Å [HfO₆ octahedron, angles 84 to 96°]", "Hf2": "7 O at 2.02 to 2.27 Å", "O1": "3 Hf at 2.05 Å and 1 Ca at 2.51 Å", "O2": "3 Hf at 2.08 Å and 1 Ca at 2.45 Å", "O3": "2 Hf at 2.02 and 2.09 Å (136° apart) and 2 Ca at 2.49 and 2.55 Å", "O4": "4 Hf at 2.14 to 2.27 Å"}, "shortest_distances_of_other_pairs_Å": {"Hf–Hf": 3.42, "Ca–Hf": 3.61, "Ca–Ca": 3.65}, "lowest_mixture_of_other_formulas": [{"formula": "HfO2", "space_group": "P2_1/c", "share_of_atoms": 0.6, "formation_energy_eV_per_atom": -3.802, "structure_is_from": "the Materials Project"}, {"formula": "CaHfO3", "space_group": "Pnma", "share_of_atoms": 0.4, "formation_energy_eV_per_atom": -3.654, "structure_is_from": "the Materials Project"}], "energy_above_that_mixture_meV_per_atom": 3}, "measured": ["Measured: density 8.346 g/cm³ (powder).", "Measured: volume 12.21 Å³/atom (diffraction)."], "structure": {"cell": {"a": 6.327, "c": 26.355}, "sites": [["Ca", "6c", 0, 0, 0.3333], ["Hf", "3a", 0, 0, 0], ["Hf", "18f", 0.0016, 0.3725, 0.8859], ["O", "6c", 0, 0, 0.238], ["O", "6c", 0, 0, 0.4263], ["O", "18f", 0.0076, 0.2882, 0.9596], ["O", "18f", 0.0135, 0.2876, 0.1361]], "relaxed_in": "r²SCAN", "before_relaxation": {"source": "a calculated one from the Materials Project", "space_group": "R-3", "cell": {"a": 6.3, "c": 26.278}, "sites": [["Ca", "6c", 0, 0, 0.3333], ["Hf", "3a", 0, 0, 0], ["Hf", "18f", 0.0017, 0.3721, 0.8857], ["O", "6c", 0, 0, 0.2376], ["O", "6c", 0, 0, 0.4268], ["O", "18f", 0.0079, 0.2873, 0.9593], ["O", "18f", 0.0136, 0.2871, 0.1362]]}}, "notes_on_the_results": {"notes": ["Through its 8 O, Ca shares edges with 3 Ca and 9 Hf. Through its 6 O, Hf1 shares edges with 6 Ca, and corners with 6 Hf (Hf–O–Hf 136°). Through its 7 O, Hf2 shares edges with 2 Ca and 7 Hf, and corners with 3 Hf.", "The relaxed crystal is itself among the listed phases, one from the Materials Project, and the Materials Project or the COD lists a sample in its space group.", "No moments survive from a start with parallel spins.", "The band gap is indirect, from the zone-boundary point k = (0, 0, 1.5) to a point near k = (0.57, −0.37, 1.07). The least direct gap lies at Γ. Here k is in the reciprocal axes of the conventional cell."]}, "run_times": {"relaxation_and_ground_state": ["r²SCAN single point, 3 runs (25 atoms): from 12 s (32 k-points, spin-polarised) to 50 s (196 k-points) on 4 vCPUs, summing to 76 s.", "r²SCAN relaxation (25 atoms, 32 k-points, 5 steps): 21 s on 4 vCPUs (Intel Xeon 6975P-C).", "r²SCAN single point with band energies, 2 runs (25 atoms, 32 k-points): 16 s (bands at 15 k-points) and 38 s (bands at 51 k-points) on 4 vCPUs (Intel Xeon).", "r²SCAN single point with band energies (25 atoms, 32 k-points, bands at 29 k-points): 7 s on 16 vCPUs (AMD EPYC).", "r²SCAN+SOC single point with band energies (25 atoms, 25 k-points, bands at 10 k-points): 29 s on 4 vCPUs (AMD EPYC 9R45).", "Together these used 14 vCPU-minutes."]}}